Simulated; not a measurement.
{"formula": "Ag2GeSe2S", "space_group": "Cmc2_1", "property": "refractive index and optical absorption", "method": {"name": "r²SCAN+rVV10 by independent particles, moved to HSE06's gap, without excitons, local fields, phonons or spin–orbit coupling", "program": "dft", "known_error": "In our tests on 54 crystals with direct gaps over 1.2 eV, it missed the refractive index measured below the gap by 3% on average, while Abbe numbers were about a quarter too high, and absorption near the edge was often only half the measured."}, "notes": ["The onsets share the error of HSE06's gap. In our tests on 80 compounds of Cu or Ag, HSE06 missed the measured gap by 0.35 eV on average, and was usually too narrow.", "The remaining notes are on the crystal's structure and ground state.", "r²SCAN+rVV10 puts Cu's and Ag's filled d levels too high, so such a compound's gap is typically 0.6 to 1.1 eV too narrow, and can close."], "values": {"refractive_index_at_long_wavelengths": 2.82, "electronic_permittivity": 7.96, "refractive_index_at_589_nm": 3.3, "refractive_index_at_589_nm_by_polarisation": {"along a": 3.55, "along b": 2.97, "along c": 3.35}, "birefringence_at_long_wavelengths": 0.099, "birefringence_at_589_nm": 0.576, "abbe_number": null, "onset_of_direct_absorption_at_1_per_μm_eV": 1.38, "onset_above_band_gap_eV": 0.31, "onset_of_direct_absorption_at_10_per_μm_eV": 2.08, "direct_absorption_at_589_nm_per_μm": 11, "efficiency_of_an_ideal_solar_cell_0.5_μm_thick_by_direct_absorption_percent": 23.5}, "structure": {"cell": {"a": 12.1, "b": 7.221, "c": 6.56}, "sites": [["Ag", "8b", 0.1374, 0.1487, 0], ["Ge", "4a", 0, 0.3443, 0.4753], ["Se", "8b", 0.1634, 0.1963, 0.3926], ["S", "4a", 0, 0.3654, 0.8348]], "relaxed_in": "r²SCAN+rVV10", "starting_structure": "a calculated one from the Alexandria database"}, "ground_state": {"method": "r²SCAN+rVV10", "program": "dft", "energy_above_hull_meV_per_atom": 31, "magnetic_order": "none"}, "notes_on_the_results": {"notes": ["Every transition is moved up by 0.59 eV, which makes the least direct gap 1.35 eV, as in HSE06. The band gap in HSE06 is 1.07 eV, and without phonons nothing is absorbed between the two.", "The transition across r²SCAN+rVV10's least direct gap, at Γ, is allowed: its Kane energy 2|p|²/m is 4.62 eV, as a mean over polarisations (0.00 along a, 5.3 along b and 8.6 along c). That is summed over the 2 transitions within about 0.03 eV of the lowest.", "Some polarisation reaches 1 per μm at 1.36 eV, and at 1.66 eV all of them do, a spread of 0.30 eV. By axis, it is first reached at 1.66 eV along a, 1.38 eV along b and 1.36 eV along c.", "Up to 8 eV, the mean ε₂, smoothed, has 7 peaks, of which the lowest in energy and the most prominent are 4.5 at 2.3 eV, 5.5 at 3.1 eV, 7.6 at 4.7 eV and 7.4 at 6.7 eV.", "Light of 589 nm lies above the direct gap, so the index there is the real part of a complex one, which we haven't tested and which can change fast with the wavelength. The mean index doesn't rise from 656 nm to 486, where it is 3.21 and 2.99, so it has no Abbe number.", "Sunlight (AM1.5G) offers 44.8 mA/cm² above the band gap of 1.07 eV, of which a film 500 nm thick on a mirror, with no reflection at its front, absorbs 33.0 by direct transitions. With only the radiative loss of a perfect absorber with that gap, a film's efficiency would be 23.5%."]}, "run_times": {"this_property": ["HSE06 single point with band energies (12 atoms, 64 k-points, bands at 1 k-point): 2.7 min on 16 vCPUs (AMD EPYC).", "r²SCAN+rVV10 single point with independent-particle optics, 2 runs (12 atoms, 120 k-points): 52 s (1 k-point for the optics, 19 empty bands) and 15 min (54 empty bands) on 4 vCPUs (AMD EPYC).", "Together these used 1.8 vCPU-hours."]}}